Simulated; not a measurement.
{"formula": "Ni3Sn", "space_group": "Fm-3m", "property": "Bader charges", "method": {"name": "r²SCAN, with Bader's analysis of the density", "program": "our DFT code", "known_error": "In our tests on over 100 crystals, our DFT code's and VASP's mean charges of an element differed by 0.01 e in the median, and by about 0.3 e at most, in perchlorates, where our DFT code's match a calculation with all the electrons."}, "notes": ["Sites are numbered by element in the order of the structure's list, and are given only where an element's atoms differ by 0.05 e or more.", "A Bader charge is not an oxidation state: in a salt it's usually smaller, and in an alloy it also counts how the atoms share the space.", "Our own script averages the atoms' charges, and gives any maximum of the density on a bond between two like atoms of a non-metal or metalloid to those atoms.", "Electrons between the atoms, as in an electride, count as an atom's unless the density has a maximum there.", "The values leave out spin–orbit coupling."], "caution": "The crystal's structure or ground state is in some doubt; see the notes after the results.", "values": {"mean_charges_e": {"Ni": -0.17, "Sn": 0.5}, "charges_of_unlike_sites_e": {"Ni1": -0.06, "Ni2": -0.22}, "mean_basin_volumes_Å3": {"Ni": 11.7, "Sn": 15.2}}, "structure": {"cell": {"a": 5.864}, "sites": [["Ni", "4a", 0, 0, 0], ["Ni", "8c", 0.25, 0.25, 0.25], ["Sn", "4b", 0.5, 0.5, 0.5]], "relaxed_in": "r²SCAN", "starting_structure": "a calculated one from the Materials Project"}, "ground_state": {"method": "r²SCAN", "program": "our DFT code", "energy_above_hull_meV_per_atom": 56, "magnetic_order": "none"}, "notes_on_the_results": {"notes": ["The remaining notes are on the crystal's structure and ground state.", "Another structure of this formula, a measured one (COD 9014799) in space group Pm-3m, lies 51 meV per atom below the crystal."]}, "run_times": {"this_property": ["Our DFT code, r²SCAN single point with Bader charges (4 atoms, 16×16×16 k-mesh): 6 s on 4 vCPUs (AMD EPYC)."]}}